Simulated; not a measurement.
{"material": "amorphous SiO₂/largely crystalline HfO₂ with an oxide layer of 50% Gd and 50% Sc, at 3.6×10¹⁴ cations/cm²", "family": "thinner and thicker dipole layers between amorphous silica and largely crystalline hafnia", "design": {"dopant": "Gd", "codopant": "Sc", "share": 50, "cations": 4}, "added_cations_1e14_per_cm2": {"Gd": 1.81, "Sc": 1.81}, "method": "Learned potentials made this structure. NEP89 quenched the two films, and PET-MAD relaxed them, and then, with every mass set to 25 u, melted the middle of the stack at 5000 K, held it at 3200 K for 4.5 ps, cooled it to 1400 K in 9 ps and then to 100 K, and relaxed it. r²SCAN in VASP at 420 eV (PAW, Γ point, dipole correction) then relaxed it for up to 12 steps, towards 0.12 eV/Å. Atoms tagged 0 stayed where the potentials put them, and those tagged 2 moved as one body. A threshold shift is the vacuum step of a blank, which is the same stack with a layer of HfO₂, less this stack's. The learned potential is poor for open 4f shells, so it melted Y in place of Gd, and only the DFT relaxation tells the two apart. There Gd is trivalent, with its 4f electrons held in the core, so their levels are left out of the gap. Our DFT code has no PAW file of Eu, Gd or Yb with 4f in the core, so VASP calculated these cells. The undoped ones are our DFT code's. The blank's layer has as many cations as this one. What HSE06 adds to the blank is taken from a blank with eight. No cell was tested for whether bonds still join the silica to the hafnia.", "check_against_measurements": "At this dose the method failed its check. With La, Al and Y, mean shifts from the blank were 0.165 V off, where predicting no shift gives 0.166, though the three came out in the measured order. From the stack with no layer, which wasn't the check's zero, they were 0.05 V off. The measured values were interpolated or scaled from other doses, and the other elements and quantities are unchecked at this one. Measured with Gd alone, in other stacks: about −0.35 V from a cap of unknown dose, though +0.11 V without the gate's silicon overlayer (Caraveo-Frescas et al., Applied Physics Letters, 2012). Measured with Sc alone, in other stacks: −0.05 V for a whole film of its oxide, with fixed charge taken out (Adachi et al., ECS Transactions 11(4), 157, 2007).", "limits": "There is no silicon channel, gate metal or fixed charge, and the layer was put at the interface by hand. The potentials have no explicit long-range electrostatics. PET-MAD's energies favour large dipoles more than r²SCAN's do, so it probably exaggerates differences between layers. The slab's free faces can set its gap. The melt's height is fixed by an assumed volume for each oxide, which the added thickness mostly repeats.", "note": "This is one small glass. Its step scatters from glass to glass by 0.6 to 1.2 V, depending on the layer, so only the mean of many is a prediction. A state's shares are of its weight inside VASP's PAW spheres, and another division would give other shares.", "zero_of_the_shifts": "The blank only adds HfO₂ to HfO₂, which should shift nothing, yet its vacuum step lies 0.21 ± 0.05 V from that of the stack with no layer, for an unknown cause. So the zero of these shifts is unsure by about that much, and those from the blank were mostly more negative than the measured ones. This layer's mean shift is negative from the blank and positive from the stack with no layer, so the calculation doesn't show which way it moves a threshold.", "threshold_shift_of_all_cells_V": {"mean": -0.132, "standard_error": 0.083, "cells": 128, "mean_from_the_stack_with_no_layer": 0.081}, "r2SCAN": {"vacuum_step_hafnia_less_silica_eV": -1.726, "slab_gap_eV": 4.301, "highest_filled_state_shares": {"Si": 0.0, "O": 0.94, "Hf": 0.05, "Gd": 0.01, "Sc": 0.0}, "lowest_empty_state_shares": {"Si": 0.0, "O": 0.13, "Hf": 0.84, "Gd": 0.01, "Sc": 0.01}, "threshold_shift_V": 0.125, "largest_force_left_eV_per_angstrom": 0.242, "dopants": {"Gd": {"effective_coordination_number": 4.63, "oxygen_bond_angstrom": 2.267, "share_of_its_oxygens_on_Si": 0.36, "share_of_its_oxygens_on_Hf": 0.91}, "Sc": {"effective_coordination_number": 5.18, "oxygen_bond_angstrom": 2.072, "share_of_its_oxygens_on_Si": 0.36, "share_of_its_oxygens_on_Hf": 0.82}}, "Si_O_Si_bridges": 40, "oxygens_on_one_Si": 15, "O_O_bonds": 0}, "structure_from_the_learned_potentials": {"cell_angstrom": [10.5, 10.5, 28.0], "elements": "Si Si O O Si O O Si O Si Si Si O O O O Si Si O O O O Si O O O O O Si O Si O O O O O Si O Si O Si O O O O O O O O O Si O Si Si Si Si O Si O O O O O Si Si O O O O O O Si O O O O O O Hf O O O O O Hf O O Hf O Hf O O Hf O O O Hf Hf O Hf Hf O O Hf O O O O Hf Hf O Hf Hf Hf O O O O Hf O O O O O O O Hf O Hf Hf O O Hf O O O O Hf Hf Hf O Hf O O Gd O O Gd O O Sc Sc O O", "tags": "1001111011100101110100101010010110101001110001111110100011100001001110101122122121122222211111211212222112122221212111122211111121222121212111221111111111", "positions_angstrom": [[4.989, 4.94, 13.934], [10.06, 7.42, 6.341], [2.42, 7.739, 7.48], [3.872, 8.149, 9.776], [1.17, 10.249, 14.288], [0.642, 3.45, 9.5], [6.566, 3.862, 10.645], [6.4, 3.985, 6.888], [6.758, 0.452, 11.072], [2.379, 1.346, 12.158], [0.814, 3.944, 13.166], [7.18, 6.887, 6.035], [9.618, 8.591, 7.393], [3.612, 1.05, 13.132], [2.889, 2.609, 8.404], [0.797, 9.664, 10.135], [10.433, 4.478, 10.51], [7.784, 3.725, 9.583], [6.654, 5.325, 5.945], [0.818, 5.833, 10.647], [2.307, 5.9, 5.684], [6.117, 7.909, 5.304], [5.19, 4.602, 11.034], [0.992, 3.598, 6.878], [4.049, 4.074, 10.058], [8.722, 7.001, 5.476], [0.478, 7.939, 12.186], [6.251, 1.048, 8.452], [8.091, 9.01, 7.758], [4.602, 4.308, 12.499], [3.432, 8.661, 8.33], [2.399, 1.134, 10.557], [9.147, 9.671, 11.76], [0.709, 1.144, 8.325], [8.246, 2.154, 9.617], [4.889, 4.062, 7.457], [1.431, 6.614, 11.947], [2.571, 5.163, 8.158], [4.986, 8.916, 5.93], [2.916, 7.138, 11.952], [1.681, 0.271, 9.335], [2.653, 9.817, 17.154], [0.806, 8.001, 5.437], [0.138, 6.085, 7.102], [6.625, 2.439, 6.307], [3.361, 7.015, 16.799], [0.398, 3.778, 14.701], [1.347, 5.498, 13.159], [10.088, 10.072, 14.281], [8.946, 4.761, 9.993], [5.13, 7.739, 10.697], [2.778, 10.134, 8.323], [0.204, 9.427, 11.625], [1.266, 2.675, 8.213], [3.678, 4.028, 8.524], [6.469, 0.862, 6.827], [5.325, 6.166, 10.828], [7.483, 6.395, 14.344], [6.633, 5.144, 13.784], [7.447, 4.266, 8.087], [7.717, 10.283, 6.771], [4.834, 8.659, 7.536], [3.55, 8.438, 5.243], [7.369, 0.761, 9.61], [1.484, 5.181, 6.932], [7.299, 7.582, 7.521], [1.885, 2.799, 12.698], [8.155, 9.879, 9.154], [10.201, 3.841, 11.997], [5.354, 0.035, 5.902], [5.13, 8.608, 12.09], [2.321, 7.546, 5.865], [2.121, 8.982, 14.439], [1.691, 1.023, 15.148], [3.696, 4.321, 22.706], [6.142, 7.815, 22.754], [4.437, 6.404, 14.36], [6.461, 6.063, 20.942], [7.578, 0.815, 21.222], [4.811, 4.714, 18.093], [3.74, 6.06, 20.745], [10.292, 0.807, 18.847], [2.432, 4.172, 19.174], [8.995, 9.563, 20.745], [7.579, 4.314, 21.228], [8.949, 7.815, 22.702], [3.695, 0.816, 22.697], [2.33, 7.812, 21.223], [6.137, 0.811, 22.746], [10.5, 5.356, 15.874], [0.408, 7.317, 15.683], [1.221, 0.094, 12.546], [9.211, 9.613, 18.544], [1.09, 5.912, 17.695], [8.943, 0.817, 22.698], [2.74, 7.876, 19.089], [1.498, 8.124, 17.175], [10.243, 6.063, 22.331], [0.086, 8.033, 18.716], [2.33, 4.314, 21.228], [4.995, 9.561, 22.325], [6.46, 2.565, 20.939], [1.215, 9.564, 20.944], [3.766, 1.92, 15.047], [0.14, 9.742, 16.902], [6.14, 4.31, 22.757], [8.096, 7.715, 19.026], [8.989, 2.568, 20.745], [4.992, 6.062, 22.333], [2.327, 0.815, 21.226], [3.74, 2.571, 20.747], [9.535, 6.333, 18.818], [7.581, 7.813, 21.227], [3.867, 9.858, 18.688], [1.211, 6.062, 20.936], [8.953, 5.482, 17.106], [5.435, 9.105, 17.653], [7.533, 7.872, 13.606], [8.996, 2.435, 18.586], [8.947, 4.321, 22.703], [3.743, 9.561, 20.741], [1.21, 2.564, 20.936], [2.488, 0.959, 19.091], [8.003, 9.709, 16.849], [2.933, 2.322, 16.878], [7.777, 0.702, 19.052], [1.237, 1.117, 17.329], [9.03, 6.047, 14.57], [10.242, 9.562, 22.332], [5.12, 7.754, 16.146], [0.892, 7.811, 22.753], [0.886, 0.815, 22.755], [4.992, 2.564, 22.332], [8.042, 4.307, 19.109], [0.89, 4.311, 22.753], [7.47, 2.46, 17.165], [3.699, 7.814, 22.696], [3.179, 5.876, 18.532], [10.241, 2.564, 22.33], [6.509, 0.573, 17.255], [5.054, 1.038, 18.589], [7.201, 9.178, 11.836], [6.466, 9.562, 20.934], [8.989, 6.065, 20.745], [9.146, 8.58, 15.271], [4.971, 9.01, 14.807], [6.815, 6.62, 15.882], [6.831, 4.561, 17.248], [6.658, 8.162, 10.278], [5.35, 1.109, 15.747], [3.793, 2.717, 18.648], [3.704, 8.161, 13.488], [0.008, 2.807, 17.357], [4.604, 3.773, 14.988]]}, "structure_after_r2SCAN": {"cell_angstrom": [10.5, 10.5, 28.0], "elements": "Si Si O O Si O O Si O Si Si Si O O O O Si Si O O O O Si O O O O O Si O Si O O O O O Si O Si O Si O O O O O O O O O Si O Si Si Si Si O Si O O O O O Si Si O O O O O O Si O O O O O O Hf O O O O O Hf O O Hf O Hf O O Hf O O O Hf Hf O Hf Hf O O Hf O O O O Hf Hf O Hf Hf Hf O O O O Hf O O O O O O O Hf O Hf Hf O O Hf O O O O Hf Hf Hf O Hf O O Gd O O Gd O O Sc Sc O O", "tags": "1001111011100101110100101010010110101001110001111110100011100001001110101122122121122222211111211212222112122221212111122211111121222121212111221111111111", "positions_angstrom": [[5.032, 4.641, 14.01], [10.06, 7.42, 6.341], [2.42, 7.739, 7.48], [3.886, 8.112, 9.776], [1.224, 10.017, 14.315], [0.623, 3.413, 9.504], [6.534, 3.822, 10.616], [6.4, 3.985, 6.888], [6.793, 0.373, 11.1], [2.378, 1.228, 12.216], [0.806, 3.824, 13.186], [7.18, 6.887, 6.035], [9.618, 8.591, 7.393], [3.59, 0.911, 13.222], [2.889, 2.609, 8.404], [0.784, 9.633, 10.142], [10.418, 4.413, 10.538], [7.772, 3.705, 9.582], [6.654, 5.325, 5.945], [0.833, 5.741, 10.68], [2.307, 5.9, 5.684], [6.117, 7.909, 5.304], [5.18, 4.56, 11.075], [0.992, 3.598, 6.878], [4.029, 4.142, 10.059], [8.722, 7.001, 5.476], [0.551, 7.847, 12.165], [6.251, 1.048, 8.452], [8.091, 9.01, 7.758], [4.636, 4.138, 12.529], [3.432, 8.661, 8.33], [2.4, 1.057, 10.604], [9.152, 9.521, 11.807], [0.709, 1.144, 8.325], [8.234, 2.131, 9.624], [4.889, 4.062, 7.457], [1.47, 6.495, 11.975], [2.571, 5.163, 8.158], [4.986, 8.916, 5.93], [2.978, 6.956, 11.97], [1.666, 0.252, 9.345], [2.707, 9.397, 17.322], [0.806, 8.001, 5.437], [0.138, 6.085, 7.102], [6.625, 2.439, 6.307], [3.388, 6.619, 16.972], [0.392, 3.603, 14.722], [1.34, 5.379, 13.191], [10.146, 9.84, 14.4], [8.934, 4.726, 10.027], [5.11, 7.693, 10.75], [2.778, 10.134, 8.323], [0.218, 9.329, 11.634], [1.266, 2.675, 8.213], [3.678, 4.028, 8.524], [6.469, 0.862, 6.827], [5.368, 6.135, 10.997], [7.501, 6.167, 14.413], [6.68, 4.864, 13.899], [7.447, 4.266, 8.087], [7.717, 10.283, 6.771], [4.834, 8.659, 7.536], [3.55, 8.438, 5.243], [7.357, 0.735, 9.627], [1.484, 5.181, 6.932], [7.299, 7.582, 7.521], [1.862, 2.676, 12.716], [8.144, 9.859, 9.16], [10.189, 3.75, 12.015], [5.354, 0.035, 5.902], [5.129, 8.563, 12.151], [2.321, 7.546, 5.865], [2.168, 8.743, 14.357], [1.775, 0.695, 15.29], [3.819, 3.913, 22.871], [6.264, 7.407, 22.919], [4.471, 6.093, 14.487], [6.584, 5.655, 21.107], [7.7, 0.407, 21.387], [4.889, 4.354, 18.236], [3.863, 5.652, 20.911], [10.379, 0.388, 19.019], [2.526, 3.781, 19.341], [9.117, 9.155, 20.91], [7.701, 3.906, 21.393], [9.071, 7.408, 22.868], [3.818, 0.408, 22.862], [2.452, 7.404, 21.389], [6.259, 0.403, 22.912], [10.528, 5.116, 15.958], [0.524, 7.026, 15.813], [1.206, -0.018, 12.597], [9.278, 9.215, 18.718], [1.104, 5.536, 17.839], [9.065, 0.409, 22.863], [2.822, 7.47, 19.268], [1.536, 7.731, 17.393], [10.365, 5.655, 22.496], [0.132, 7.637, 18.904], [2.452, 3.906, 21.393], [5.117, 9.153, 22.49], [6.582, 2.157, 21.105], [1.337, 9.156, 21.109], [3.836, 1.574, 15.196], [0.193, 9.348, 17.08], [6.263, 3.902, 22.922], [8.169, 7.314, 19.216], [9.111, 2.16, 20.911], [5.114, 5.654, 22.498], [2.449, 0.407, 21.391], [3.862, 2.163, 20.912], [9.585, 5.918, 18.965], [7.704, 7.405, 21.392], [3.938, 9.444, 18.846], [1.333, 5.655, 21.102], [8.997, 5.179, 17.206], [5.473, 8.714, 17.782], [7.532, 7.628, 13.648], [9.088, 2.011, 18.752], [9.069, 3.913, 22.868], [3.865, 9.153, 20.906], [1.332, 2.156, 21.101], [2.578, 0.547, 19.258], [8.069, 9.364, 17.03], [3.015, 1.913, 17.037], [7.861, 0.299, 19.236], [1.308, 0.697, 17.489], [9.064, 5.848, 14.678], [10.364, 9.154, 22.498], [5.119, 7.381, 16.265], [1.014, 7.403, 22.918], [1.008, 0.407, 22.92], [5.114, 2.156, 22.498], [8.195, 3.934, 19.25], [1.012, 3.903, 22.919], [7.538, 2.058, 17.372], [3.821, 7.406, 22.861], [3.25, 5.479, 18.685], [10.363, 2.156, 22.496], [6.566, 0.19, 17.421], [5.124, 0.616, 18.75], [7.2, 9.096, 11.877], [6.588, 9.154, 21.099], [9.111, 5.657, 20.91], [9.215, 8.297, 15.392], [4.963, 8.694, 14.986], [6.852, 6.359, 15.966], [6.925, 4.178, 17.358], [6.642, 8.128, 10.313], [5.431, 0.774, 15.906], [3.88, 2.298, 18.812], [3.788, 7.904, 13.56], [0.065, 2.34, 17.494], [4.634, 3.424, 15.014]]}, "run_times": ["melt and quench of 2 cells with the learned potential PET-MAD, 64 runs (154 atoms): 2,725 to 5,747 s each on 4 vCPUs (AMD EPYC, Intel Xeon).", "r²SCAN relaxation in VASP, 128 runs (154 atoms): 889 to 4,118 s each on 16 vCPUs (AMD EPYC, Intel Xeon).", "HSE06 single point in VASP, 4 runs (154 atoms): 1,072 to 1,148 s each on 16 vCPUs (AMD EPYC, Intel Xeon)."]}